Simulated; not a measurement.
{"formula": "Cs2La2TeS3", "space_group": "P3m1", "property": "spin–orbit splittings at the band edges", "method": {"name": "r²SCAN with spin–orbit coupling", "program": "dft", "known_error": "In our tests on 11 semiconductors with no atom heavier than tellurium, r²SCAN's split-off energies were typically 5% under the measured ones (in Carrier and Wei, arXiv:cond-mat/0403409), while its gaps are usually too narrow, and its spin splittings have had only one test against measurement (Sakano et al., arXiv:1205.3005)."}, "notes": ["The bands, and so the gap, were made self-consistent with spin–orbit coupling, with no atom moved.", "The remaining notes are on the crystal's structure and ground state.", "The gap in r²SCAN+rVV10 is typically 20 to 30% too narrow, by our tests.", "With spin–orbit coupling a gap in r²SCAN+rVV10 is usually too narrow, so it needn't be nearer the real one than the gap without."], "values": {"r²SCAN_gap_without_the_coupling_eV": 1.81, "r²SCAN_gap_with_the_coupling_eV": 1.59, "valence_top_at": "Γ", "conduction_bottom_at": "M", "valence_spin_splitting_meV": 0, "valence_spin_splitting_coefficient_α_eV_Å": "under 0.05", "conduction_spin_splitting_meV": 0, "conduction_spin_splitting_coefficient_α_eV_Å": "under 0.05"}, "structure": {"cell": {"a": 4.394, "c": 16.518}, "sites": [["Cs", "1a", 0, 0, 0], ["Cs", "1b", "1/3", "2/3", 0.4783], ["La", "1c", "2/3", "1/3", 0.2386], ["La", "1c", "2/3", "1/3", 0.7612], ["Te", "1a", 0, 0, 0.6435], ["S", "1a", 0, 0, 0.3277], ["S", "1b", "1/3", "2/3", 0.1484], ["S", "1b", "1/3", "2/3", 0.8489]], "relaxed_in": "r²SCAN+rVV10", "starting_structure": "a calculated one from the Open Quantum Materials Database"}, "ground_state": {"method": "r²SCAN+rVV10", "program": "dft", "energy_above_hull_meV_per_atom": 20, "magnetic_order": "none"}, "notes_on_the_results": {"notes": ["Without the coupling, neither edge is a threefold level that lies clear of the other bands, so no split-off energy is given.", "Spins at the valence edge: the band's two branches lie within 1 meV of each other. Near Γ they have no splitting that is linear in k, or one with a coefficient under 0.05 eV Å.", "Spins at the conduction edge: the band's two branches lie within 1 meV of each other. Near M they have no splitting that is linear in k, or one with a coefficient under 0.05 eV Å. The fit gives about 0.038, which is too small to be resolved here."]}, "run_times": {"this_property": ["r²SCAN single point, 2 runs (8 atoms): 9 s (36 k-points) and 18 s (225 k-points) on 4 vCPUs (Intel Xeon).", "r²SCAN single point with band energies, 2 runs (8 atoms, 36 k-points): 20 s (bands at 50 k-points) and 33 s (bands at 27 k-points) on 4 vCPUs (Intel Xeon).", "r²SCAN+SOC single point with band energies (8 atoms, 36 k-points, with a search for the band edges over many further k-points): 22 s on 16 vCPUs (Intel Xeon).", "Together these used 11 vCPU-minutes."]}}